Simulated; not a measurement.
{"formula": "CuF", "space_group": "F-43m", "property": "formation and cohesive energy", "units": {"formation energy": "eV per atom", "cohesive energy": "eV per atom"}, "notes": ["These energies are for 0 K, without zero-point motion, and without spin–orbit coupling unless their method names it.", "The starting structure is a calculated one from the Materials Project, with 2 atoms in the primitive cell.", "This zinc-blende CuF rests on an early report, and its existence is doubted.", "Each ground state has the lowest of a few collinear magnetic orders, which needn't be the real crystal's.", "A method without structure_from relaxed the crystal itself. Its time sums all of its runs on this crystal, with any search of magnetic orders. A method with structure_from starts from that ground state, whose runs its time leaves out, and so does one with relaxed_again_from, which then relaxes the crystal by its own method. Runs on elements and free atoms, which many crystals share, are mostly left out too. Machines differ, so like runs' times can differ severalfold. K-points are counted before symmetry."], "notes_on_several_methods": [{"methods": ["PBE in VASP 6.6.1", "rVV10", "LAK", "MS2", "OFR2", "revTPSS", "r²SCAN in VASP 6.6.1", "r²SCAN in ABINIT 10.8.3", "r²SCAN+rVV10", "r²SCAN-L", "SCAN"], "note": "The ground state's runs didn't search the filling of the open d or f shell, so a state of lower energy, perhaps with a gap, may have been missed."}], "calculated": {"learned potentials": [{"method": "MACE-MPA-0 (a learned potential that was trained on PBE), at its own relaxed structure and not DFT's", "program": "UPET 0.3.1; MACE 0.3.16; ASE 3.30", "values": {"formation energy": -0.781}, "vCPU_hours": 0.19, "longest_run": "The learned potentials MACE-MPA-0, PET-MAD, PET-OMat and PET-OMATPES, relaxation in each (6 atoms): 32 s on 4 vCPUs (Intel Xeon)", "time_is_shared_with": ["PET-MAD", "PET-OMATPES", "PET-OMat"]}, {"method": "PET-MAD (a learned potential that was trained on r²SCAN), at its own relaxed structure and not DFT's", "program": "UPET 0.3.1; MACE 0.3.16; ASE 3.30", "values": {"formation energy": -0.941}, "vCPU_hours": 0.19, "longest_run": "The learned potentials MACE-MPA-0, PET-MAD, PET-OMat and PET-OMATPES, relaxation in each (6 atoms): 32 s on 4 vCPUs (Intel Xeon)", "time_is_shared_with": ["PET-OMATPES", "PET-OMat", "MACE-MPA-0"]}, {"method": "PET-OMat (a learned potential that was trained on PBE), at its own relaxed structure and not DFT's", "program": "UPET 0.3.1; MACE 0.3.16; ASE 3.30", "values": {"formation energy": -0.779}, "vCPU_hours": 0.19, "longest_run": "The learned potentials MACE-MPA-0, PET-MAD, PET-OMat and PET-OMATPES, relaxation in each (6 atoms): 32 s on 4 vCPUs (Intel Xeon)", "time_is_shared_with": ["PET-MAD", "PET-OMATPES", "MACE-MPA-0"]}, {"method": "PET-OMATPES (a learned potential that was trained on r²SCAN), at its own relaxed structure and not DFT's", "program": "UPET 0.3.1; MACE 0.3.16; ASE 3.30", "values": {"formation energy": -0.937}, "vCPU_hours": 0.19, "longest_run": "The learned potentials MACE-MPA-0, PET-MAD, PET-OMat and PET-OMATPES, relaxation in each (6 atoms): 32 s on 4 vCPUs (Intel Xeon)", "time_is_shared_with": ["PET-MAD", "PET-OMat", "MACE-MPA-0"]}], "the local density approximation": [{"method": "LDA", "program": "our DFT code", "notes": ["Its PAW files were made for PBE, and in tests two programs' LDA formation energies typically differed by 0.01 eV per atom, and by 0.02 in oxides."], "values": {"formation energy": -0.824}, "magnetic_order": "none", "vCPU_hours": 0.11, "longest_run": "Our DFT code, LDA relaxation (2 atoms, 20×20×20 k-mesh, 4 steps): 31 s on 4 vCPUs (Intel Xeon)"}], "GGAs": [{"method": "BLYP", "program": "our DFT code", "values": {"formation energy": -0.983}, "magnetic_order": "none", "vCPU_hours": 0.3, "longest_run": "Our DFT code, BLYP relaxation (2 atoms, 15×15×15 k-mesh, spin-polarised, 8 steps): 2.4 min on 4 vCPUs (Intel Xeon)"}, {"method": "PBE", "program": "VASP 6.6.1", "values": {"formation energy": -0.776}, "magnetic_order": "ferromagnetic, undecided"}, {"method": "PBE", "program": "our DFT code", "values": {"formation energy": -0.77}, "magnetic_order": "none", "vCPU_hours": 0.07, "longest_run": "Our DFT code, PBE relaxation (2 atoms, 15×15×15 k-mesh, spin-polarised, 7 steps): 22 s on 4 vCPUs (AMD EPYC)"}, {"method": "PBEsol", "program": "our DFT code", "values": {"formation energy": -0.695}, "magnetic_order": "none", "vCPU_hours": 0.071, "longest_run": "Our DFT code, PBEsol relaxation (2 atoms, 15×15×15 k-mesh, spin-polarised, 4 steps): 15 s on 4 vCPUs (AMD EPYC)"}, {"method": "PBEsol", "program": "VASP 6.6.1", "values": {"formation energy": -0.704}, "magnetic_order": "none"}, {"method": "revPBE", "program": "our DFT code", "values": {"formation energy": -0.725}, "magnetic_order": "none", "vCPU_hours": 0.092, "longest_run": "Our DFT code, revPBE relaxation (2 atoms, 15×15×15 k-mesh, spin-polarised, 8 steps): 27 s on 4 vCPUs (AMD EPYC)"}, {"method": "RPBE", "program": "our DFT code", "values": {"formation energy": -0.751}, "magnetic_order": "none", "vCPU_hours": 0.17, "longest_run": "Our DFT code, RPBE relaxation (2 atoms, 15×15×15 k-mesh, spin-polarised, 8 steps): 1.7 min on 4 vCPUs (Intel Xeon)"}], "GGAs with dispersion forces": [{"method": "BEEF-vdW", "program": "VASP 6.6.1", "values": {"formation energy": -0.925}, "magnetic_order": "none"}, {"method": "optB86b-vdW", "program": "VASP 6.6.1", "values": {"formation energy": -0.83}, "magnetic_order": "none"}, {"method": "optB88-vdW", "program": "VASP 6.6.1", "values": {"formation energy": -0.931}, "magnetic_order": "none"}, {"method": "PBE+D3", "program": "our DFT code", "values": {"formation energy": -0.656}, "magnetic_order": "none", "vCPU_hours": 0.17, "longest_run": "Our DFT code, PBE+D3 relaxation (2 atoms, 15×15×15 k-mesh, spin-polarised, 5 steps): 77 s on 4 vCPUs (Intel Xeon)"}, {"method": "rev-vdW-DF2", "program": "VASP 6.6.1", "values": {"formation energy": -0.846}, "magnetic_order": "none"}, {"method": "revPBE+D3", "program": "our DFT code", "values": {"formation energy": -0.494}, "magnetic_order": "none", "vCPU_hours": 0.069, "longest_run": "Our DFT code, revPBE+D3 relaxation (2 atoms, 15×15×15 k-mesh, spin-polarised, 5 steps): 19 s on 4 vCPUs (AMD EPYC)"}, {"method": "rVV10", "program": "VASP 6.6.1", "values": {"formation energy": -0.908}, "magnetic_order": "ferromagnetic, undecided"}, {"method": "vdW-DF-cx", "program": "VASP 6.6.1", "values": {"formation energy": -0.742}, "magnetic_order": "none"}, {"method": "vdW-DF2", "program": "VASP 6.6.1", "values": {"formation energy": -1.158}, "magnetic_order": "none"}, {"method": "vdW-DF3-opt2", "program": "VASP 6.6.1", "values": {"formation energy": -0.862}, "magnetic_order": "none"}, {"method": "BEEF-vdW, with its ensemble's spread", "program": "VASP 6.6.1", "relaxed_again_from": "r²SCAN", "uncertainty_of_the_calculation": {"formation energy": 0.25}, "values": {"formation energy": -0.925}}], "meta-GGAs": [{"method": "LAK", "program": "VASP 6.6.1", "values": {"formation energy": -1.198}, "magnetic_order": "ferromagnetic, undecided"}, {"method": "MS2", "program": "VASP 6.6.1", "notes": ["In our tests on magnetic metals, MS2's runs in VASP on one structure settled in states up to 0.17 eV per atom apart."], "values": {"formation energy": -0.594}, "magnetic_order": "ferromagnetic, undecided"}, {"method": "OFR2", "program": "VASP 6.6.1", "notes": ["In our tests this functional took one or more elements, which it isn't run on, to energies that seem too low by over 0.1 eV per atom. A compound could do the same."], "values": {"formation energy": -0.734}, "magnetic_order": "ferromagnetic, too faint to trust"}, {"method": "revTPSS", "program": "VASP 6.6.1", "notes": ["In our tests this functional took one or more elements, which it isn't run on, to energies that seem too low by over 0.1 eV per atom. A compound could do the same."], "values": {"formation energy": -0.552}, "magnetic_order": "ferromagnetic, too faint to trust"}, {"method": "r²SCAN", "program": "our DFT code", "values": {"formation energy": -0.93, "cohesive energy": 3.32}, "magnetic_order": "none", "vCPU_hours": 0.16, "longest_run": "Our DFT code, r²SCAN relaxation (2 atoms, 15×15×15 k-mesh, spin-polarised, 4 steps): 89 s on 4 vCPUs (Intel Xeon)"}, {"method": "r²SCAN", "program": "VASP 6.6.1", "values": {"formation energy": -0.937, "cohesive energy": 3.3}, "magnetic_order": "ferromagnetic, undecided"}, {"method": "r²SCAN", "program": "ABINIT 10.8.3", "notes": ["With this program's PAW files, the formation energies of some oxides, nitrides and fluorides lay 0.04 to 0.07 eV per atom from another program's in tests."], "values": {"formation energy": -0.918}, "magnetic_order": "ferromagnetic, undecided"}, {"method": "r²SCAN+D3", "program": "our DFT code", "values": {"formation energy": -0.877}, "magnetic_order": "none", "vCPU_hours": 0.17, "longest_run": "Our DFT code, r²SCAN+D3 relaxation (2 atoms, 15×15×15 k-mesh, spin-polarised, 4 steps): 77 s on 4 vCPUs (Intel Xeon)"}, {"method": "r²SCAN+D4", "program": "our DFT code", "values": {"formation energy": -0.909}, "magnetic_order": "none", "vCPU_hours": 0.19, "longest_run": "Our DFT code, r²SCAN+D4 relaxation (2 atoms, 15×15×15 k-mesh, spin-polarised, 4 steps): 94 s on 4 vCPUs (Intel Xeon)"}, {"method": "r²SCAN+rVV10", "program": "our DFT code", "values": {"formation energy": -0.923, "cohesive energy": 3.43}, "magnetic_order": "ferromagnetic, too faint to trust", "vCPU_hours": 0.27, "longest_run": "Our DFT code, r²SCAN+rVV10 relaxation (2 atoms, 15×15×15 k-mesh, spin-polarised, 4 steps): 33 s on 4 vCPUs (AMD EPYC)"}, {"method": "r²SCAN-L", "program": "VASP 6.6.1", "notes": ["In our tests this functional took one or more elements, which it isn't run on, to energies that seem too low by over 0.1 eV per atom. A compound could do the same."], "values": {"formation energy": -0.869}, "magnetic_order": "ferromagnetic, undecided"}, {"method": "SCAN", "program": "VASP 6.6.1", "values": {"formation energy": -0.918}, "magnetic_order": "ferromagnetic, undecided"}], "hybrid functionals": [{"method": "B3LYP", "program": "our DFT code", "values": {"formation energy": -1.195}, "magnetic_order": "none", "vCPU_hours": 1.3, "longest_run": "Our DFT code, B3LYP relaxation (2 atoms, 12×12×12 k-mesh, 5 steps): 1.9 min on 16 vCPUs (AMD EPYC)"}, {"method": "HSE06", "program": "our DFT code", "values": {"formation energy": -1.03}, "magnetic_order": "none", "vCPU_hours": 1.6, "longest_run": "Our DFT code, HSE06 relaxation (2 atoms, 12×12×12 k-mesh, 5 steps): 2.4 min on 16 vCPUs (Intel Xeon)"}, {"method": "HSE06+D3", "program": "our DFT code", "values": {"formation energy": -0.87}, "magnetic_order": "none", "vCPU_hours": 2.5, "longest_run": "Our DFT code, HSE06+D3 relaxation (2 atoms, 12×12×12 k-mesh, 6 steps): 4.2 min on 16 vCPUs (Intel Xeon)"}, {"method": "HSEsol", "program": "our DFT code", "values": {"formation energy": -0.975}, "magnetic_order": "none", "vCPU_hours": 0.92, "longest_run": "Our DFT code, r²SCAN relaxation (2 atoms, 15×15×15 k-mesh, spin-polarised, 4 steps): 89 s on 4 vCPUs (Intel Xeon)"}, {"method": "PBE0", "program": "our DFT code", "values": {"formation energy": -1.037}, "magnetic_order": "none", "vCPU_hours": 1.9, "longest_run": "Our DFT code, PBE0 relaxation (2 atoms, 12×12×12 k-mesh, 5 steps): 4.5 min on 16 vCPUs (Intel Xeon)"}, {"method": "r²SCAN0", "program": "our DFT code", "values": {"formation energy": -1.188}, "magnetic_order": "none", "vCPU_hours": 1.6, "longest_run": "Our DFT code, r²SCAN0 relaxation (2 atoms, 12×12×12 k-mesh, 4 steps): 3.1 min on 16 vCPUs (Intel Xeon)"}, {"method": "r²SCANh", "program": "our DFT code", "values": {"formation energy": -1.024}, "magnetic_order": "none", "vCPU_hours": 1.1, "longest_run": "Our DFT code, r²SCAN relaxation (2 atoms, 15×15×15 k-mesh, spin-polarised, 4 steps): 89 s on 4 vCPUs (Intel Xeon)"}], "the RPA": [{"method": "RPA", "program": "VASP 6.6.1", "structure_from": "r²SCAN", "uncertainty_of_the_calculation": {"formation energy": 0.03, "cohesive energy": 0.07}, "notes": ["The RPA's orbitals, r²SCAN's and not PBEsol's, were chosen here partly because they matched measured energies and volumes slightly better, in tests that may have included this crystal."], "values": {"formation energy": -0.95, "cohesive energy": 2.94}}]}, "without_a_value": [{"methods": ["AM05 in VASP"], "why": "It ran, and gave no value of this that we count. Its report says: Elemental F couldn't be calculated in AM05, so there is no formation energy."}, {"methods": ["AFQMC on cohesion, on r²SCAN in our DFT code"], "why": "Our set-up doesn't run it: As it's set up here, AFQMC walks closed shells at one k-point, so it takes only an insulator without moments, and this crystal isn't one."}, {"methods": ["diffusion Monte Carlo on cohesion, on r²SCAN in our DFT code"], "why": "Our set-up doesn't run it: As it's set up here, diffusion Monte Carlo takes only an insulator without moments, and this crystal isn't one."}]}